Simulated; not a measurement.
{"formula": "KCePdSe3", "space_group": "P2_1/m", "property": "electric field gradients and quadrupole couplings", "method": {"name": "r²SCAN+rVV10", "program": "dft", "known_error": "In our tests on 74 crystals, 83 quadrupole couplings of various elements lay typically 10% from the measured ones, and within 25% four times in five, though small ones can be far off."}, "notes": ["The gradients are for atoms at rest. Vzz is the tensor's principal value of largest size. A coupling is the size of eQVzz/h, for the isotope's tabulated quadrupole moment Q (Stone, IAEA, INDC(NDS)-0833, 2021). A site's number counts its element's sites in the structure's order.", "Spin–orbit coupling is left out, which can move the gradients at and beside Ce. In our tests it moved some heavy elements' by next to nothing, and Bi's in Bi₂Se₃ by over half.", "The remaining notes are on the crystal's structure and ground state.", "r²SCAN leaves the 4f electron of trivalent Ce at the Fermi level, which can make an insulator a metal. A partly filled 4f shell has several states in r²SCAN, and a calculation can end in one that is up to 0.1 eV per atom above the lowest."], "caution": "Some of these results are doubtful; see the notes after them.", "values": {"sites": {"K": {"Vzz_1e21_V_per_m2": -0.52, "asymmetry": 0.77, "Vzz_axis": "at 41° to its shortest bond (to Se)", "isotope": "39K", "quadrupole_coupling_size_MHz": 0.753, "highest_NQR_line_MHz": 0.412}, "Ce": {"Vzz_1e21_V_per_m2": null}, "Pd": {"Vzz_1e21_V_per_m2": null}, "Se1": {"Vzz_1e21_V_per_m2": 11.9, "asymmetry": 0.02}, "Se2": {"Vzz_1e21_V_per_m2": -0.59, "asymmetry": 0.83}, "Se3": {"Vzz_1e21_V_per_m2": -25.1, "asymmetry": 0.07}}}, "structure": {"cell": {"a": 8.736, "b": 4.23, "c": 9.443, "beta": 106.29}, "sites": [["K", "2e", 0.2025, 0.25, 0.2417], ["Ce", "2e", 0.6888, 0.25, 0.1584], ["Pd", "2e", 0.0904, 0.25, 0.5773], ["Se", "2e", 0.1068, 0.25, 0.8663], ["Se", "2e", 0.5406, 0.25, 0.84], ["Se", "2e", 0.786, 0.25, 0.4724]], "relaxed_in": "r²SCAN+rVV10", "starting_structure": "a calculated one from the Alexandria database"}, "ground_state": {"method": "r²SCAN+rVV10", "program": "dft", "energy_above_hull_meV_per_atom": 100, "magnetic_order": "none"}, "notes_on_the_results": {"notes": ["In 10²¹ V/m², Vzz comes out as +6.05 (asymmetry 0.36) at Ce. That isn't given as a value, since the f shell may be partly filled, and this calculation can't be relied on for which of its orbitals are filled.", "In 10²¹ V/m², Vzz comes out as −10.7 (asymmetry 0.93) at Pd. That isn't given as a value, since it's what is left of large parts that cancel, on which our codes have disagreed.", "At Se1, Se2 and Se3, a coarser mesh of k-points may change the gradient by up to a quarter, or by 0.04 × 10²¹ V/m² where it is small.", "Where the asymmetry is near 1, Vzz's sign and axis say little."]}, "run_times": {"this_property": ["r²SCAN+rVV10 single point with electric field gradients, 2 runs (12 atoms): 64 s (294 k-points) and 2.1 min (560 k-points) on 16 vCPUs (Intel Xeon)."]}}